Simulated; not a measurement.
{"formula": "K3SmAs2S8", "space_group": "C2/c", "property": "the band gap in LAK, TASK, mTASK or HLE17, semilocal stand-ins for a hybrid", "method": {"name": "a meta-GGA made for gaps, starting from the crystal as relaxed in r²SCAN+rVV10", "program": "VASP 6.6.1", "settings": {"functional": "HLE17"}, "run_in": "HLE17", "in_general": "Each meta-GGA is self-consistent on the ground state's structure and magnetic order, without spin–orbit coupling. Against measured gaps, our mean signed errors for s–p semiconductors and for insulators over 4.5 eV were: TASK +0.1 and −0.5 eV, mTASK +0.4 and +0.5, LAK −0.2 and −2.4, HLE17 −0.3 and −1.7, and r²SCAN −0.6 and −2.5. All were low for oxides with empty d shells, and TASK averaged −0.7 in oxides and fluorides. VASP gives the levels, and our own scripts find the band edges. Any check in GPAW calls Libxc through a wrapper of our own for LAK and HLE17, and makes some of its PAW files afresh.", "caveats": ["HLE17's authors scaled its exchange and correlation empirically, partly to match semiconductors' measured band gaps, and this crystal may have been among those used.", "Our PAW files hold the 4f electrons of Sm in the core, as those of a trivalent ion, so its 4f moments and levels are left out unless a method treats that shell by name."]}, "values": {"band_gap_in_HLE17_in_eV": 2.04, "excess_of_the_least_direct_gap_over_the_band_gap_in_HLE17_in_eV": 0.13}, "structure": {"cell": {"a": 10.365, "b": 18.595, "c": 8.753, "beta": 116.46}, "sites": [["K", "4a", 0, 0, 0], ["K", "4e", 0, 0.2362, 0.25], ["K", "4e", 0, 0.4957, 0.25], ["Sm", "4e", 0, 0.7435, 0.25], ["As", "8f", 0.219, 0.3785, 0.1047], ["S", "8f", 0.0118, 0.3576, 0.5161], ["S", "8f", 0.1833, 0.1755, 0.6488], ["S", "8f", 0.2005, 0.1714, 0.0618], ["S", "8f", 0.2456, 0.0085, 0.872]], "relaxed_in": "r²SCAN+rVV10", "starting_structure": "a measured one from the Crystallography Open Database"}, "notes_on_the_results": {"notes": ["Band gap in HLE17, by VASP, on the structure that r²SCAN+rVV10 gave: 2.04 eV, indirect, from the zone-boundary point k = (0, 1, 0) to Γ. The least direct gap is 2.17 eV, at the zone-boundary point k = (0, 1, 0). Here k is in the reciprocal axes of the conventional cell.", "Band gap in r²SCAN+rVV10 itself, by our DFT code in the ground state: 2.00 eV, indirect, from the zone-boundary point k = (0, 1, 0) to Γ."]}, "run_times": {"this_calculation": ["VASP, HLE17 ground state and band-edge search (28 atoms, 16 k-points): 34 min on 16 vCPUs (AMD EPYC)."]}}